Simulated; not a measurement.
{"material": "I4/mcm Zr₂Ni(101) on Cmcm Nb₂B₃(010)", "family": "joints between two conductors", "design": {"substrate": "Nb2B3", "film": "Zr2Ni", "fit": 1}, "method": "One abrupt interface between two stoichiometric slabs in vacuum, at 0 K, with the film strained to the substrate. Indices are on the axes of each space group's standard setting. Each crystal was relaxed beforehand in r²SCAN+rVV10 in VASP. The learned potential PET-MAD ranked its faces and endings, and with D3 chose the arrangement, and but for magnetic metals and some other magnets set the film's thinning and inner displacements and each slab's far face, which DFT holds as they are. r²SCAN+rVV10 in our DFT code (PAW, 480 eV, dipole correction) relaxed up to 6 Å on each side of the interface, and the same atoms of each slab alone, for up to three pairs of endings. The values are those of the pair with the highest work of separation less the cost of its two cuts, which is the potential's less what the bare slabs gain in DFT.", "check_against_measurements": {"summary": "The works were compared with published values for 30 pairs. The 6 pairs of solid elements, whose values rest on estimated surface energies, were 0.27 J/m² off (root mean square), but the 24 of a metal on a carbide, nitride or boride, mostly measured as liquid drops and then raised by 28% (the median by which the solid metals' calculated surface energies exceed their liquids' measured surface tensions), were 1.3 J/m² too high on average, and their differences hardly beat predicting none (1.15 against 1.26 J/m²). The work functions of 41 faces, nearly all of elements, were 0.31 eV off, and 0.11 eV too low on average. Works between other compounds, and the distance, are unchecked. About a fifth of the library was added after this comparison: most of its magnets, ordered alloys and semimetals, every crystal of over 24 atoms, and those with Pr, Nd or a noble gas.", "properties": {"work of separation": {"bar": "missed, with an error in a change of 1.18 J/m², against a bar of 0.45 and 1.44 for predicting no change", "least_change_taken_as_resolved": "1.45 J/m²"}, "contact potential": {"bar": "missed, with an error in a change of 0.41 eV, against a bar of 0.30 and 0.82 for predicting no change", "least_change_taken_as_resolved": "0.45 eV"}}}, "warnings": ["Nothing tests how far the two crystals would react in time, or whether this interface could be grown. Other faces, endings or oxygen contents can give very different values."], "caution": "Some of these results are doubtful; see the notes after them.", "substrate": {"formula": "Nb2B3", "space_group": "Cmcm", "lattice_lengths_A": [3.302, 19.476, 3.123], "face": "(010)", "cells_in_the_ending": 1, "outer_planes_before_relaxing": "Nb, B at 0.7 Å, B at 1.7 Å, Nb at 2.6 Å", "on_the_relaxed_bare_face": "each element's outermost atom lies at a depth of 0.0 Å for Nb and 0.7 Å for B", "bare_work_function_eV": 4.15}, "film": {"formula": "Zr2Ni", "space_group": "I4/mcm", "lattice_lengths_A": [6.451, 6.451, 5.235], "face": "(101)", "cells_in_the_ending": 1, "outer_planes_before_relaxing": "Zr, Ni at 0.3 Å, Zr at 0.7 Å, Zr at 2.0 Å", "on_the_relaxed_bare_face": "each element's outermost atom lies at a depth of 0.0 Å for Zr and 0.4 Å for Ni", "note": "The lattice lengths are the unstrained crystal's, and the bare levels the strained film's.", "bare_work_function_eV": 3.57}, "fit": "3 cells of Zr₂Ni(101) on 8 of Nb₂B₃(010), with [010] along [100], in 82.5 Å² and 214 atoms; the film is strained by +2.4% and +0.2% in the plane and −1.5% along its normal", "values": {"work_of_separation_J_per_m2": 4.29, "shortest_distance_across_A": 2.28, "contact_potential_eV": -0.58}, "standard_errors": {}, "definitions": {"work_of_separation_J_per_m2": "The energy to part the interface into two relaxed slabs, with the film still strained.", "shortest_distance_across_A": "The shortest distance between an atom of the substrate and one of the film.", "contact_potential_eV": "The film's work function less the substrate's, on the bare faces that join."}, "search": ["the learned potential PET-MAD, with D3's dispersion, relaxed 32 placings, and has a work of separation of 4.53 J/m² for this one", "Nb₂B₃ ends, before relaxing and in one cell of its face, in Nb, B at 0.7 Å, B at 1.7 Å, Nb at 2.6 Å", "Zr₂Ni ends, before relaxing and in one cell of its face, in Zr, Ni at 0.3 Å, Zr at 0.7 Å, Zr at 2.0 Å"], "other_endings": [], "bonding": "shortest distance across 2.28 Å (Ni–B, the film's atom first); contacts within 1.17 times their covalent radii and 0.7 Å of both atoms' shortest: Ni–B 2.4 per nm² at 2.28–2.31 Å, Zr–B 7.3 per nm² at 2.63–2.86 Å, Ni–Nb 10.9 per nm² at 2.63–2.85 Å, Zr–Nb 29.1 per nm² at 2.81–3.40 Å", "structure": {"cell_A": [[0.0, 6.603, 0.0], [-12.493, -3.302, 0.0], [0.0, 0.0, 43.2]], "symbols": "Nb B B Nb B B Nb B B Nb Nb B B Nb B B Nb B B Nb Nb B B Nb B B Nb B B Nb Nb B B Nb B B Nb B B Nb Nb B B Nb B B Nb B B Nb Nb B B Nb B B Nb B B Nb Nb B B Nb B B Nb B B Nb Nb B B Nb B B Nb B B Nb Nb B B Nb B B Nb B B Nb Nb B B Nb B B Nb B B Nb Nb B B Nb B B Nb B B Nb Nb B B Nb B B Nb B B Nb Nb B B Nb B B Nb B B Nb Nb B B Nb B B Nb B B Nb Nb B B Nb B B Nb B B Nb Nb B B Nb B B Nb B B Nb Zr Ni Zr Zr Ni Zr Zr Ni Zr Zr Ni Zr Zr Ni Zr Zr Ni Zr Zr Ni Zr Zr Ni Zr Zr Ni Zr Zr Ni Zr Zr Ni Zr Zr Ni Zr Zr Ni Zr Zr Ni Zr Zr Ni Zr Zr Ni Zr Zr Ni Zr Zr Ni Zr", "substrate_atoms": 160, "positions_from_the_learned_potential_A": [[-8.59, 1.65, 6.71], [-7.03, 3.3, 7.41], [-8.59, 3.3, 8.35], [-7.03, 1.65, 9.27], [-8.59, 3.3, 10.15], [-7.03, 3.3, 11.05], [-8.59, 1.65, 11.92], [-7.03, 3.3, 12.83], [-8.59, 3.3, 13.8], [-7.03, 1.65, 14.52], [-8.59, 3.3, 16.37], [-7.03, 1.65, 17.1], [-8.59, 1.65, 18.07], [-7.03, 3.3, 18.98], [-8.59, 1.65, 19.85], [-7.03, 1.65, 20.74], [-8.59, 0.0, 21.63], [-7.02, 1.67, 22.53], [-8.58, 1.67, 23.5], [-7.0, 0.01, 24.15], [-8.59, -1.65, 6.71], [-7.03, -0.0, 7.41], [-8.59, -0.0, 8.35], [-7.03, -1.65, 9.27], [-8.59, -0.0, 10.15], [-7.03, -0.0, 11.05], [-8.59, -1.65, 11.92], [-7.03, -0.0, 12.83], [-8.59, -0.0, 13.8], [-7.03, -1.65, 14.52], [-8.59, -0.0, 16.37], [-7.03, -1.65, 17.1], [-8.59, -1.65, 18.07], [-7.03, -0.0, 18.98], [-8.59, -1.65, 19.85], [-7.03, -1.65, 20.74], [-8.59, 3.3, 21.63], [-7.02, -1.66, 22.52], [-8.57, -1.65, 23.48], [-6.95, 3.3, 24.22], [-5.46, 1.65, 6.71], [-3.9, 3.3, 7.41], [-5.47, 3.3, 8.35], [-3.9, 1.65, 9.27], [-5.47, 3.3, 10.15], [-3.9, 3.3, 11.05], [-5.47, 1.65, 11.92], [-3.9, 3.3, 12.83], [-5.47, 3.3, 13.8], [-3.9, 1.65, 14.52], [-5.47, 3.3, 16.37], [-3.9, 1.65, 17.1], [-5.47, 1.65, 18.07], [-3.9, 3.3, 18.98], [-5.46, 1.65, 19.85], [-3.9, 1.65, 20.74], [-5.45, 0.0, 21.61], [-3.9, 1.65, 22.54], [-5.44, 1.64, 23.47], [-3.87, -0.01, 24.22], [-5.46, 4.95, 6.71], [-3.9, -0.0, 7.41], [-5.47, -0.0, 8.35], [-3.9, 4.95, 9.27], [-5.47, -0.0, 10.15], [-3.9, -0.0, 11.05], [-5.47, 4.95, 11.92], [-3.9, -0.0, 12.83], [-5.47, -0.0, 13.8], [-3.9, 4.95, 14.52], [-5.47, -0.0, 16.37], [-3.9, 4.95, 17.1], [-5.47, 4.95, 18.07], [-3.9, -0.0, 18.98], [-5.46, 4.95, 19.85], [-3.9, 4.95, 20.74], [-5.46, 3.3, 21.61], [-3.9, 4.95, 22.54], [-5.45, 4.96, 23.43], [-3.94, 3.3, 24.22], [-2.34, 1.65, 6.71], [-0.78, 3.3, 7.41], [-2.34, 3.3, 8.35], [-0.78, 1.65, 9.27], [-2.34, 3.3, 10.15], [-0.78, 3.3, 11.05], [-2.34, 1.65, 11.92], [-0.78, 3.3, 12.83], [-2.34, 3.3, 13.8], [-0.78, 1.65, 14.52], [-2.34, 3.3, 16.37], [-0.78, 1.65, 17.1], [-2.34, 1.65, 18.07], [-0.78, 3.3, 18.98], [-2.34, 1.65, 19.85], [-0.78, 1.65, 20.75], [-2.34, -0.0, 21.63], [-0.78, 1.64, 22.56], [-2.35, 1.65, 23.47], [-0.84, 0.0, 24.29], [-2.34, 4.95, 6.71], [-0.78, -0.0, 7.41], [-2.34, -0.0, 8.35], [-0.78, 4.95, 9.27], [-2.34, -0.0, 10.15], [-0.78, -0.0, 11.05], [-2.34, 4.95, 11.92], [-0.78, -0.0, 12.83], [-2.34, -0.0, 13.8], [-0.78, 4.95, 14.52], [-2.34, -0.0, 16.37], [-0.78, 4.95, 17.1], [-2.34, 4.95, 18.07], [-0.78, -0.0, 18.98], [-2.34, 4.95, 19.85], [-0.78, 4.95, 20.76], [-2.34, 3.3, 21.63], [-0.79, 4.96, 22.57], [-2.36, 4.94, 23.51], [-0.83, 3.29, 24.24], [-11.71, -1.65, 6.71], [-10.15, -0.0, 7.41], [-11.71, -0.0, 8.35], [-10.15, -1.65, 9.27], [-11.71, -0.0, 10.15], [-10.15, -0.0, 11.05], [-11.71, -1.65, 11.92], [-10.15, -0.0, 12.83], [-11.71, -0.0, 13.8], [-10.15, -1.65, 14.52], [-11.71, -0.0, 16.37], [-10.15, -1.65, 17.1], [-11.71, -1.65, 18.07], [-10.15, -0.0, 18.98], [-11.71, -1.65, 19.86], [-10.16, -1.65, 20.76], [-11.72, 3.3, 21.65], [-10.15, -1.64, 22.55], [-11.73, -1.65, 23.51], [-10.14, 3.32, 24.23], [-11.71, 1.65, 6.71], [-10.15, 3.3, 7.41], [-11.71, 3.3, 8.35], [-10.15, 1.65, 9.27], [-11.71, 3.3, 10.15], [-10.15, 3.3, 11.05], [-11.71, 1.65, 11.92], [-10.15, 3.3, 12.83], [-11.71, 3.3, 13.8], [-10.15, 1.65, 14.52], [-11.71, 3.3, 16.37], [-10.15, 1.65, 17.1], [-11.71, 1.65, 18.07], [-10.15, 3.3, 18.98], [-11.71, 1.65, 19.86], [-10.15, 1.65, 20.76], [-11.72, 0.0, 21.65], [-10.15, 1.66, 22.56], [-11.72, 1.66, 23.51], [-10.12, 0.01, 24.25], [-11.4, 0.09, 36.49], [-5.48, -1.0, 36.18], [-7.98, 0.16, 35.9], [-9.59, -1.97, 34.63], [-12.05, -0.9, 34.3], [-6.29, 4.63, 33.96], [-7.95, 0.15, 32.63], [-10.44, -0.91, 32.27], [-8.79, 3.46, 31.93], [-6.19, 4.66, 30.6], [-8.77, -0.85, 30.29], [-11.38, -1.98, 29.86], [-8.61, 3.57, 28.91], [-7.04, -0.68, 28.1], [-9.85, 0.06, 28.11], [-11.78, -1.54, 26.17], [-5.43, 5.09, 25.67], [-8.35, -1.62, 26.1], [-3.07, 0.09, 36.49], [-9.64, 2.3, 36.18], [-12.15, -3.14, 35.9], [-1.26, 4.63, 34.63], [-3.72, -0.9, 34.3], [-10.45, 1.33, 33.96], [-12.11, -3.15, 32.63], [-2.12, 5.69, 32.27], [-0.46, 3.46, 31.93], [-10.44, 1.29, 30.74], [-0.57, 5.7, 30.34], [-2.98, 4.59, 29.86], [-0.61, 3.45, 28.56], [-11.42, 2.28, 28.65], [-1.32, 0.23, 27.83], [-2.62, 4.65, 26.33], [-10.2, 3.45, 27.11], [-11.79, 1.66, 26.13], [-7.23, 3.39, 36.49], [-1.32, 2.3, 36.18], [-3.82, 3.46, 35.9], [-5.43, 1.33, 34.63], [-7.88, 2.4, 34.3], [-2.12, 1.33, 33.96], [-3.78, 3.46, 32.63], [-6.28, 2.39, 32.27], [-4.62, 0.16, 31.93], [-2.14, 1.32, 30.57], [-4.64, 2.38, 30.19], [-7.03, 1.29, 29.82], [-4.44, 0.06, 28.59], [-3.17, 2.34, 28.08], [-5.47, 3.67, 27.81], [-8.42, 1.72, 26.18], [-2.42, 1.67, 25.77], [-5.38, 1.34, 26.15]], "relaxed_positions_A": [[-8.59, 1.65, 6.71], [-7.03, 3.3, 7.41], [-8.59, 3.3, 8.35], [-7.03, 1.65, 9.27], [-8.59, 3.3, 10.15], [-7.03, 3.3, 11.05], [-8.59, 1.65, 11.92], [-7.03, 3.3, 12.83], [-8.59, 3.3, 13.8], [-7.03, 1.65, 14.52], [-8.59, 3.3, 16.37], [-7.03, 1.65, 17.1], [-8.59, 1.65, 18.07], [-7.03, 3.3, 18.98], [-8.59, 1.65, 19.87], [-7.03, 1.65, 20.76], [-8.59, -0.01, 21.66], [-7.02, 1.66, 22.56], [-8.57, 1.66, 23.53], [-6.99, 0.0, 24.18], [-8.59, -1.65, 6.71], [-7.03, -0.0, 7.41], [-8.59, -0.0, 8.35], [-7.03, -1.65, 9.27], [-8.59, -0.0, 10.15], [-7.03, -0.0, 11.05], [-8.59, -1.65, 11.92], [-7.03, 0.0, 12.83], [-8.59, 0.0, 13.8], [-7.03, -1.65, 14.52], [-8.59, 0.0, 16.37], [-7.03, -1.65, 17.1], [-8.59, -1.65, 18.07], [-7.03, 0.0, 18.98], [-8.59, -1.65, 19.87], [-7.03, -1.65, 20.75], [-8.59, 3.31, 21.66], [-7.02, -1.66, 22.55], [-8.57, -1.66, 23.53], [-6.97, 3.29, 24.24], [-5.46, 1.65, 6.71], [-3.9, 3.3, 7.41], [-5.47, 3.3, 8.35], [-3.9, 1.65, 9.27], [-5.47, 3.3, 10.15], [-3.9, 3.3, 11.05], [-5.47, 1.65, 11.92], [-3.9, 3.3, 12.83], [-5.47, 3.3, 13.8], [-3.9, 1.65, 14.52], [-5.47, 3.3, 16.37], [-3.9, 1.65, 17.1], [-5.47, 1.65, 18.07], [-3.9, 3.3, 18.98], [-5.46, 1.65, 19.86], [-3.9, 1.65, 20.76], [-5.46, 0.01, 21.63], [-3.89, 1.64, 22.57], [-5.44, 1.64, 23.51], [-3.88, -0.01, 24.25], [-5.46, 4.95, 6.71], [-3.9, -0.0, 7.41], [-5.47, -0.0, 8.35], [-3.9, 4.95, 9.27], [-5.47, -0.0, 10.15], [-3.9, -0.0, 11.05], [-5.47, 4.95, 11.92], [-3.9, 0.0, 12.83], [-5.47, 0.0, 13.8], [-3.9, 4.95, 14.52], [-5.47, 0.0, 16.37], [-3.9, 4.95, 17.1], [-5.47, 4.95, 18.07], [-3.9, 0.0, 18.98], [-5.46, 4.95, 19.86], [-3.9, 4.95, 20.76], [-5.46, 3.29, 21.63], [-3.89, 4.94, 22.57], [-5.45, 4.95, 23.46], [-3.94, 3.3, 24.22], [-2.34, 1.65, 6.71], [-0.78, 3.3, 7.41], [-2.34, 3.3, 8.35], [-0.78, 1.65, 9.27], [-2.34, 3.3, 10.15], [-0.78, 3.3, 11.05], [-2.34, 1.65, 11.92], [-0.78, 3.3, 12.83], [-2.34, 3.3, 13.8], [-0.78, 1.65, 14.52], [-2.34, 3.3, 16.37], [-0.78, 1.65, 17.1], [-2.34, 1.65, 18.07], [-0.78, 3.3, 18.98], [-2.34, 1.65, 19.87], [-0.77, 1.65, 20.77], [-2.34, -0.01, 21.66], [-0.78, 1.64, 22.6], [-2.35, 1.65, 23.52], [-0.83, -0.0, 24.31], [-2.34, 4.95, 6.71], [-0.78, -0.0, 7.41], [-2.34, -0.0, 8.35], [-0.78, 4.95, 9.27], [-2.34, -0.0, 10.15], [-0.78, -0.0, 11.05], [-2.34, 4.95, 11.92], [-0.78, 0.0, 12.83], [-2.34, 0.0, 13.8], [-0.78, 4.95, 14.52], [-2.34, 0.0, 16.37], [-0.78, 4.95, 17.1], [-2.34, 4.95, 18.07], [-0.78, 0.0, 18.98], [-2.34, 4.95, 19.87], [-0.78, 4.95, 20.78], [-2.34, 3.3, 21.65], [-0.78, 4.95, 22.61], [-2.35, 4.94, 23.56], [-0.83, 3.29, 24.28], [-11.71, -1.65, 6.71], [-10.15, -0.0, 7.41], [-11.71, -0.0, 8.35], [-10.15, -1.65, 9.27], [-11.71, -0.0, 10.15], [-10.15, -0.0, 11.05], [-11.71, -1.65, 11.92], [-10.15, 0.0, 12.83], [-11.71, 0.0, 13.8], [-10.15, -1.65, 14.52], [-11.71, 0.0, 16.37], [-10.15, -1.65, 17.1], [-11.71, -1.65, 18.07], [-10.15, 0.0, 18.98], [-11.71, -1.65, 19.88], [-10.15, -1.65, 20.77], [-11.71, 3.3, 21.69], [-10.15, -1.64, 22.6], [-11.72, -1.65, 23.57], [-10.13, 3.31, 24.28], [-11.71, 1.65, 6.71], [-10.15, 3.3, 7.41], [-11.71, 3.3, 8.35], [-10.15, 1.65, 9.27], [-11.71, 3.3, 10.15], [-10.15, 3.3, 11.05], [-11.71, 1.65, 11.92], [-10.15, 3.3, 12.83], [-11.71, 3.3, 13.8], [-10.15, 1.65, 14.52], [-11.71, 3.3, 16.37], [-10.15, 1.65, 17.1], [-11.71, 1.65, 18.07], [-10.15, 3.3, 18.98], [-11.71, 1.65, 19.88], [-10.15, 1.65, 20.77], [-11.72, 0.0, 21.68], [-10.15, 1.65, 22.6], [-11.71, 1.66, 23.56], [-10.12, 0.01, 24.29], [-11.46, 0.14, 36.53], [-5.54, -0.95, 36.23], [-8.04, 0.21, 35.95], [-9.65, -1.92, 34.68], [-12.11, -0.86, 34.35], [-6.34, 4.68, 34.01], [-8.0, 0.2, 32.68], [-10.5, -0.86, 32.32], [-8.85, 3.51, 31.98], [-6.2, 4.69, 30.68], [-8.81, -0.79, 30.33], [-11.45, -1.93, 29.89], [-8.63, 3.64, 29.02], [-7.09, -0.61, 28.16], [-9.92, 0.12, 28.12], [-11.8, -1.56, 26.27], [-5.41, 5.05, 25.74], [-8.32, -1.6, 26.16], [-3.13, 0.14, 36.53], [-9.7, 2.35, 36.23], [-12.21, -3.09, 35.95], [-1.32, 4.68, 34.68], [-3.78, -0.86, 34.35], [-10.51, 1.38, 34.01], [-12.17, -3.1, 32.68], [-2.17, 5.74, 32.32], [-0.52, 3.51, 31.98], [-10.5, 1.32, 30.76], [-0.63, 5.75, 30.39], [-3.01, 4.62, 29.93], [-0.61, 3.52, 28.59], [-11.48, 2.41, 28.67], [-1.39, 0.28, 27.87], [-2.64, 4.6, 26.38], [-10.13, 3.43, 27.12], [-11.8, 1.7, 26.19], [-7.29, 3.44, 36.53], [-1.37, 2.35, 36.23], [-3.88, 3.51, 35.95], [-5.48, 1.38, 34.68], [-7.94, 2.45, 34.35], [-2.18, 1.38, 34.01], [-3.84, 3.5, 32.68], [-6.34, 2.44, 32.32], [-4.68, 0.21, 31.98], [-2.21, 1.37, 30.62], [-4.71, 2.43, 30.23], [-7.07, 1.32, 29.89], [-4.48, 0.11, 28.59], [-3.21, 2.42, 28.14], [-5.51, 3.74, 27.87], [-8.36, 1.71, 26.33], [-2.45, 1.66, 25.83], [-5.36, 1.43, 26.15]], "largest_force_eV_per_A": 0.068}, "notes_on_the_results": {"warnings": ["The joined cell has rearranged, moving an atom of Zr in Zr₂Ni by 1.5 Å, and another search could end elsewhere."]}, "run_times": ["structure search with the learned potential PET-MAD and D3 (214 atoms): 631 s on 16 vCPUs (AMD EPYC).", "r²SCAN+rVV10 relaxation of a slab in our DFT code, 2 runs (54 to 214 atoms): 115 to 916 s each on 16 vCPUs (AMD EPYC, Intel Xeon).", "r²SCAN+rVV10 single point of a slab in our DFT code (214 atoms): 434 s on 60 vCPUs (Intel Xeon).", "r²SCAN+rVV10 relaxation of a slab in our DFT code (160 atoms): 1,214 s on 16 vCPUs (AMD EPYC).", "r²SCAN+rVV10 single point of a slab in our DFT code (160 atoms): 681 s on 16 vCPUs (AMD EPYC).", "r²SCAN+rVV10 single point of a slab in our DFT code (54 atoms): 89 s on 16 vCPUs (AMD EPYC)."]}